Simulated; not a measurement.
{"formula": "ZrNiGe", "space_group": "Pnma", "property": "Seebeck coefficient against doping and temperature", "of": {"carriers": "electrons"}, "method": {"name": "Boltzmann equation at a constant relaxation time, on r²SCAN's bands with spin–orbit coupling", "program": "The DFT code and BoltzTraP2 26.3.1", "known_error": "In our tests on six undoped semimetals at 300 K, it had the wrong sign in four, and missed the measured coefficients by 9 to 177 μV/K. In later tests with the DFT code on ScAs and WSi₂, whose bands overlap by over 1 eV, it had the right signs, and missed their small coefficients by up to 7 μV/K. Our only test on a doped crystal whose bands overlap by over 0.1 eV in r²SCAN was Cu₃SbSe₄, which is really a semiconductor, and there it missed measured coefficients by up to 340 μV/K."}, "notes": ["BoltzTraP2 interpolated the bands from 783 k-points that symmetry leaves distinct, and misses further points near the edges by about 3 meV.", "Each mass is that of one parabolic band with as many electrons and the same conductivity or Seebeck coefficient. Those are of the electrons alone, and count the undoped crystal's own among them.", "The values without an axis are for grains of all orientations side by side.", "While one sign of carrier conducts, the coefficient depends on how the relaxation time changes with energy, and not on its length. The second set of values has scattering in proportion to the density of states, which in doped crystals missed measurements by more, nearly always falling short, and sometimes had the wrong sign. Among undoped semimetals it had the measured sign in CoSi, NbP, NbAs, TaAs and ScAs, but on r²SCAN's bands not in Fe₂VAl.", "Doping only moves the Fermi level in the static crystal's bands, which is crude at 10²¹ per cm³. Phonon drag and polarons are left out, and whether the crystal can be so doped or so heated isn't calculated."], "caution": "Some of these results are doubtful; see the notes after them.", "values": {"net_doping_per_cm3": [1e+18, 1e+19, 1e+20, 1e+21], "seebeck_coefficient_microvolt_per_K": {"300 K": [-42, -42, -47, -57], "600 K": [-53, -54, -59, -81], "900 K": [-57, -57, -60, -80]}, "seebeck_coefficient_with_scattering_by_density_of_states_microvolt_per_K": {"300 K": [21, 21, 26, 9], "600 K": [-1, 0, 2, 8], "900 K": [-15, -15, -14, -8]}, "seebeck_coefficient_by_axis_microvolt_per_K": {"a": {"300 K": [7, 7, 1, -43], "600 K": [-11, -11, -17, -64], "900 K": [-33, -33, -37, -72]}, "b": {"300 K": [-30, -31, -36, -44], "600 K": [-24, -25, -30, -56], "900 K": [-21, -21, -24, -46]}, "c": {"300 K": [-86, -86, -86, -73], "600 K": [-116, -117, -118, -110], "900 K": [-112, -112, -114, -117]}}, "conductivity_over_relaxation_time_1e18_per_ohm_m_s": {"300 K": [28, 28, 29, 46], "600 K": [34, 34, 35, 47], "900 K": [42, 42, 43, 51]}, "conductivity_over_relaxation_time_by_axis_1e18_per_ohm_m_s": {"a": {"300 K": [18, 18, 17, 21], "600 K": [22, 22, 22, 25], "900 K": [27, 27, 27, 30]}, "b": {"300 K": [37, 37, 38, 55], "600 K": [44, 44, 45, 55], "900 K": [53, 53, 53, 59]}, "c": {"300 K": [29, 29, 32, 63], "600 K": [35, 35, 37, 61], "900 K": [45, 46, 47, 63]}}, "undoped_seebeck_coefficient_microvolt_per_K": {"300 K": -42, "600 K": -53, "900 K": -57}, "undoped_seebeck_coefficient_with_scattering_by_density_of_states_microvolt_per_K": {"300 K": 21, "600 K": -1, "900 K": -15}, "undoped_seebeck_coefficient_by_axis_microvolt_per_K": {"a": {"300 K": 7, "600 K": -11, "900 K": -33}, "b": {"300 K": -30, "600 K": -24, "900 K": -21}, "c": {"300 K": -86, "600 K": -116, "900 K": -112}}, "undoped_conductivity_over_relaxation_time_1e18_per_ohm_m_s": {"300 K": 28, "600 K": 34, "900 K": 42}, "undoped_conductivity_over_relaxation_time_by_axis_1e18_per_ohm_m_s": {"a": {"300 K": 18, "600 K": 22, "900 K": 27}, "b": {"300 K": 37, "600 K": 44, "900 K": 53}, "c": {"300 K": 29, "600 K": 35, "900 K": 45}}, "undoped_carriers_of_each_sign_per_cm3": {"300 K": 2.7e+20, "600 K": 4.9e+20, "900 K": 8.6e+20}, "fermi_level_above_the_conduction_band_bottom_eV": {"300 K": [0.12, 0.12, 0.13, 0.18], "600 K": [0.1, 0.1, 0.11, 0.16], "900 K": [0.09, 0.09, 0.09, 0.15]}, "conductivity_mass_in_electron_masses": {"300 K": [0.5, 0.5, 0.54, 0.8], "600 K": [0.77, 0.77, 0.78, 0.93], "900 K": [1.0, 1.0, 1.0, 1.1]}, "seebeck_mass_in_electron_masses": {"300 K": [1.9, 1.9, 2.1, 3.0], "600 K": [2.6, 2.6, 2.6, 2.9], "900 K": [2.8, 2.8, 2.8, 2.9]}, "highest_power_factor_over_relaxation_time_1e10_W_per_m_K2_s": {"300 K": 15, "600 K": 31, "900 K": 33}, "doping_at_that_power_factor_per_cm3": {"300 K": 1e+21, "600 K": 1e+21, "900 K": 1e+21}, "seebeck_coefficient_at_that_power_factor_microvolt_per_K": {"300 K": -57, "600 K": -81, "900 K": -80}, "overlap_of_these_bands_eV": 0.33}, "structure": {"cell": {"a": 6.56, "b": 3.879, "c": 7.328}, "sites": [["Zr", "4c", 0.0165, 0.25, 0.1914], ["Ni", "4c", 0.1395, 0.25, 0.5625], ["Ge", "4c", 0.2676, 0.25, 0.8873]], "relaxed_in": "r²SCAN", "starting_structure": "a calculated one from the Materials Project"}, "ground_state": {"method": "r²SCAN", "program": "dft", "energy_above_hull_meV_per_atom": 33, "magnetic_order": "none"}, "notes_on_the_results": {"notes": ["The undoped crystal's own electrons and holes change the coefficient by 10 μV/K or more up to 10²¹ per cm³ at 300 K, up to 10²¹ at 600 K and up to 10²¹ at 900 K, and the second set's often at heavier doping and lower temperature too. Those values hang on the overlap, and on giving electrons and holes the same relaxation time. HSE06 gives these bands no gap.", "The bands have an overlap of 0.33 eV, against an overlap of 0.35 eV without spin–orbit coupling. A narrow gap or an overlap can change much with the method, and these results with it.", "Within 0.3 eV of their bottom, the conduction bands have minima at a point near k = (0.03, 0, 0.42) (2 valleys) and at a point near k = (0.12, 0.38, 0.37) (4 valleys, 0.13 eV higher). Here k is in the reciprocal axes of the conventional cell. Valleys with a barrier of under 15 meV between them count as one.", "If the real crystal has a gap, even HSE06 may leave it too narrow or closed, since the structure was relaxed without one, which can move the bonds that set it.", "The undoped values hang on the overlap, and the coefficient above all on the assumption that electrons and holes have the same relaxation time. At 300 K the two sets disagree even in its sign, so the bands alone don't settle it.", "The highest power factor is sought among the dopings of 10¹⁷ to 10²¹ per cm³ that give the coefficient the carriers' own sign, and leave the Fermi level within 0.5 eV of the overlap. At 300, 600 and 900 K it is still rising at one of those limits. At 300, 600 and 900 K its coefficient is under 100 μV/K in size, so the carriers' own conduction of heat would leave a poor thermoelectric.", "The remaining notes are on the crystal's structure and ground state.", "The crystal lies 33 meV per atom above another structure of this formula, one built by analogy with a form of ZrNiSn, in space group F-43m."]}, "run_times": {"this_property": ["r²SCAN+SOC single point with band energies, 7 runs (12 atoms, 300 k-points): from 34 s (bands at 52 k-points) to 71 s (bands at 125 k-points) on 16 vCPUs (AMD EPYC), summing to 6.2 min.", "BoltzTraP2, band interpolation and Boltzmann transport (12 atoms, 14 bands, 783 irreducible k-points): 25 s on 4 vCPUs (Intel Xeon).", "BoltzTraP2, band interpolation and search for valleys (12 atoms, 14 bands, 783 irreducible k-points): 23 s on 4 vCPUs (Intel Xeon).", "Together these used 1.7 vCPU-hours."]}}